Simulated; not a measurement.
{"formula": "Sr3In2P4", "space_group": "Pnnm", "property": "vacancy", "of": {"defect": "P vacancy", "site": ["P", "4g", 0.2388, 0.5676, 0], "charge": 0}, "method": {"name": "r²SCAN+rVV10 supercell, relaxed in a fixed cell", "program": "dft", "known_error": "In 25 pure metals the vacancy's energy was 0.3 eV from the measured one on average and up to 1.1 eV off, and five vacancies other than O's in compounds with a gap were 0.2 to 1.1 eV too low; no alloy or metallic compound was checked, and of magnetic compounds only two oxides, whose O vacancies were 0.3 and 0.9 eV too high."}, "notes": ["It is in a supercell of 72 atoms that repeats every 11.0 Å.", "In the compound the chemical potential of P is at most its element's, and wherever it is lower, the vacancy costs less by as much.", "Only the neutral defect was calculated, though in a crystal with a gap a charged one may cost less.", "An element's sites are numbered in the order in which the structure lists them."], "caution": "The crystal's structure or ground state is in some doubt; see the notes after the results.", "structure": {"cell": {"a": 6.849, "b": 16.289, "c": 4.297}, "sites": [["Sr", "2a", 0, 0, 0], ["Sr", "4g", 0.2883, 0.1985, 0], ["In", "4g", 0.1341, 0.4146, 0], ["P", "4g", 0.2388, 0.5676, 0], ["P", "4g", 0.2453, 0.8339, 0]], "relaxed_in": "r²SCAN+rVV10", "starting_structure": "a calculated one from the Materials Project"}, "values": {"formation_energy_with_its_atom_put_in_its_element_eV": 2.21, "the_same_with_no_atom_moved_eV": 2.6, "element_as": "black P (space group Cmce; measured enthalpies usually start from red P or else from white P, which lies higher)", "change_of_net_moment_muB": 1.0}, "ground_state": {"method": "r²SCAN+rVV10", "program": "dft", "energy_above_hull_meV_per_atom": 0, "magnetic_order": "none"}, "notes_on_the_results": {"notes": ["Of the sites that DFT relaxed, the cheapest is P1.", "Relaxing moves the nearest atoms: 2 In by 0.16 to 0.35 Å inwards; 4 Sr by 0.05 Å outwards on average.", "The crystal's gap in r²SCAN+rVV10 is 0.98 eV, and the vacancy leaves 1.0 electrons in it, about 0.5 eV above the valence band.", "A learned potential (PET-OMat) gave DFT its first guesses, and found no other low minimum by pushing the atoms around this vacancy. From the undistorted crystal, DFT reached the same energy. Also relaxed: P2, 0.43 eV higher (its largest move is Sr's 0.24 Å and its highest filled level lies about 0.7 eV above the valence band).", "The remaining notes are on the crystal's structure and ground state.", "Learned potentials relaxed some other structures of this formula and put them higher, and DFT didn't calculate them, so one may still be lower.", "At its size, the gap in r²SCAN+rVV10 is typically 20 to 40% too narrow, by our tests, and can be under half the real one."]}, "run_times": {"this_property": ["The learned potential PET-OMat, relaxations of a supercell with a vacancy (71 atoms, 2 defect positions): 39 s on 16 vCPUs (AMD EPYC).", "r²SCAN+rVV10 relaxation in a fixed cell, 6 runs (8 k-points): from 34 s (72 atoms, 4 steps) to 79 s (71 atoms, spin-polarised, 4 steps) on 16 vCPUs (AMD EPYC), summing to 5.2 min.", "r²SCAN+rVV10 single point, 10 runs: from 11 s (18 atoms, 128 k-points) to 2.8 min (71 atoms, 32 k-points, spin-polarised) on 16 vCPUs (AMD EPYC), summing to 9.7 min.", "r²SCAN+rVV10 single point (18 atoms, 32 k-points): 18 s on 4 vCPUs (AMD EPYC).", "Together these used 4.2 vCPU-hours.", "Its runs, timed or not, include those on the perfect crystal, but not any shared ones behind its element's energy."]}}